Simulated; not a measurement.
{"formula": "Ag8Au3", "space_group": "C2/m", "property": "plasma frequency and Fermi velocity", "method": {"name": "r²SCAN", "program": "The DFT code and BoltzTraP2 26.3.1", "known_error": "In our tests on 28 metals, its plasma frequencies missed the measured ones by 13% in the median and were mostly too high, most of all in the magnets Fe and FeSn, at 1.7 and 2.6 times the measured."}, "notes": ["BoltzTraP2 interpolated the bands from 6401 irreducible k-points. The sums over the Fermi surface are at 300 K, without spin–orbit coupling. The plasma frequency is Drude's, unscreened. All electrons are taken to have one mean free path λ, which isn't calculated. Correlations that make electrons heavier are left out."], "structure": {"cell": {"a": 9.186, "b": 4.111, "c": 10.48, "beta": 105.44}, "sites": [["Ag", "4i", 0.1816, 0, 0.2727], ["Ag", "4i", 0.2724, 0, 0.9086], ["Ag", "4i", 0.3638, 0, 0.5455], ["Ag", "4i", 0.4544, 0, 0.1815], ["Au", "2a", 0, 0, 0], ["Au", "4i", 0.0916, 0, 0.6366]], "relaxed_in": "r²SCAN", "starting_structure": "a calculated one from the Alexandria database"}, "values": {"plasma_frequency_eV": 7.84, "rms_fermi_velocity_1e5_m_per_s": 12.7, "resistivity_times_mean_free_path_1e-16_ohm_m2": 10.4, "lowest_plasma_frequency_eV": 7.62, "highest_plasma_frequency_eV": 8.04, "resistivity_times_mean_free_path_along_best_axis_1e-16_ohm_m2": 9.9, "resistivity_times_mean_free_path_along_worst_axis_1e-16_ohm_m2": 11.0}, "ground_state": {"method": "r²SCAN", "program": "dft", "energy_above_hull_meV_per_atom": 1, "magnetic_order": "none"}, "notes_on_the_results": {"notes": ["The plasma frequency is 8.04 eV at 11° from [101], 7.86 at 4° from [10−1] and 7.62 along b, with a root mean square of 7.84. On their own k-mesh, these sums have 0.25 states per eV and atom at the Fermi level.", "The resistivity times λ is 9.90 × 10⁻¹⁶ Ω m² at 16° from [101], 10.3 at 8° from [10−1] and 11.0 along b, with a harmonic mean of 10.4."]}, "run_times": {"this_property": ["r²SCAN single point with band energies, 22 runs (11 atoms, 288 k-points): from 16 s (bands at 125 k-points) to 33 s (bands at 640 k-points) on 16 vCPUs (AMD EPYC), summing to 9.5 min.", "BoltzTraP2, band interpolation and Boltzmann transport, 4 runs (11 atoms, 6 bands): from 12 s (125 irreducible k-points) to 30 s (2,240 irreducible k-points) on 4 vCPUs (AMD EPYC), summing to 71 s.", "BoltzTraP2, band interpolation and Boltzmann transport (11 atoms, 6 bands, 6,401 irreducible k-points): 3.5 min on 32 vCPUs (Intel Xeon).", "Together these used 4.5 vCPU-hours."]}}